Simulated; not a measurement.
{"property": "core-level binding energies and their shifts (XPS)", "surface": "α-cristobalite SiO₂(101) with 4.9 single silanols per nm²", "species": "What this step leaves on the surface.", "step": "Ligand swap with a co-reactant, on α-cristobalite SiO₂(101) with 4.9 single silanols per nm²: first GeCl₄ binds at O–H and loses Cl as HCl; and in this step Sb(SiMe₃)₃ binds to the grafted group, whose Cl leaves with one SiMe₃", "equation": "O–GeCl₃* + Sb(SiMe₃)₃ → O–GeCl₂(Sb(SiMe₃)₂)* + SiMe₃Cl", "notation": "A star marks what is bound to the surface. The atoms before a grafted atom count the surface's hydrogens that its ligands have taken, and it may be bonded to more. SiMe₃ is trimethylsilyl.", "molecules": ["GeCl₄, germanium tetrachloride", "Sb(SiMe₃)₃, tris(trimethylsilyl)antimony"], "structure_from": "r²SCAN+rVV10 in our DFT code relaxed it, after a search with a learned potential. In that functional the step's energy is -1.61 eV, where a negative one is downhill. That doesn't show that the step occurs, and the product may have lower forms.", "series": ["Core levels after a step on α-cristobalite SiO₂(101) with 4.9 single silanols per nm²: first GeL₄ binds at O–H and loses L as HL; and in this step Sb(SiMe₃)₃ binds to the grafted group, whose L leaves with one SiMe₃, changing the ligand L", "Core levels after a step on α-cristobalite SiO₂(101) with 4.9 single silanols per nm²: first GeCl₄ binds at O–H and loses Cl as HCl; and in this step a molecule binds to the grafted group, whose Cl leaves with one SiMe₃, changing the molecule"], "slab": "The slab was cut from the bulk crystal, with two sheets of tetrahedra. Its lowest layers are held at the bulk's places, and their cut bonds are capped with H. Its top was annealed with the learned potential PET-MAD-S 1.6, and r²SCAN+rVV10 then chose among several forms. Here its cell has 64 O, 34 Si, 33 H, Ge, 2 Cl, Sb and 6 C in all, on 1.63 nm², which makes 0.61 of the added species per nm².", "definition": "A binding energy is the energy that takes one electron out of that atom's core shell, with the other electrons relaxed and the nuclei held, as in the main line of an X-ray photoelectron spectrum (XPS). It counts from the clean face's vacuum level, with the substrate's own lines held where they are on the clean face, as spectra are aligned in practice. A measured spectrum counts from the sample's Fermi level, and so lies several eV lower, so it's the distances between the lines here, the substrate's included, that compare with one. A shift is this line less the other, so that a positive one is a higher binding energy. Its initial-state part is the change in the depth of the shell's Kohn–Sham level without a hole, and its final-state part is the rest, which is negative where the hole is better screened. Satellites, multiplets and vibrations are left out.", "method": "Plane-wave PAW DFT in VASP 6.6.1, in r²SCAN, HSE06 and PBEsol, all on that one structure, with a cutoff of 450 eV, real-space projectors, Gaussian smearing of 0.05 eV, the Γ point, and the Coulomb kernel cut off across the vacuum. The PAW files are O, Si_GW, H, Ge_d, Cl_GW, Sb_d_GW and C. Each energy is the difference of two self-consistent total energies, with and without the hole (ΔSCF). The hole is spherical and has no spin, and the rest of the core is frozen. The runs have no spin. The electron leaves the slab. Our own classical correction turns the thin slab, with a hole in every cell, into a thick solid with one hole. It treats the hole as a charge in a layered dielectric (after Komsa and Pasquarello, Phys. Rev. Lett. 110, 095505, 2013), whose permittivity is the slab's own answer to a field in r²SCAN. With a hole the bands' fillings are held, with few or no empty bands, so VASP's warnings of too few bands and of their order are expected. The energy is minimised until a step gains under 3 meV, or for at most 16 steps (twice, if those still gain over 30), in PBEsol from the ground state's orbitals, and then in each other functional from the last one's. That aims at the state which grows out of the ground state, though where the hole pulls an empty level down, electrons can drift into it. Ge's 3d shell is in the valence, so a hole in its 3p shell stands in for one in 3d. Charges are Bader's, from critic2, and count the hole's own. They're only a rough guide to a shift, since a hole makes its atom's basin swell, and the border between two atoms of one element moves easily. So a species' gain of Bader electrons overstates what the hole draws from the slab, most of all where its atom is bonded to the surface. A bond here is a distance within about 0.4 Å of the sum of two covalent radii. For H that is 0.3 Å, so a line's fragment may be named without an H that bridges to the surface.", "scale": "The calculation gives only differences, so each functional is made to match one measured line of each element, which no shift depends on: Ge 3d5/2 at 36.85 eV in GeH4 gas (our estimate from the unresolved doublet's 36.9 eV in Perry and Jolly, 1973, on a later calibration); Sb 3d5/2 at 528.2 eV from the Fermi level in antimony (as given by the X-Ray Data Booklet), with HSE06 made to match r²SCAN on SbH3 gas instead; Si 2p3/2 at 107.1 eV in SiH4 gas (our estimate from the 107.3 eV that Ozaki et al., 2016 give for Si 2p, which we take for the doublet's centre); Cl 2p3/2 at 207.39 eV in HCl gas (as given by Beach, 1985); C 1s at 290.84 eV in CH4 gas (as given by Wang and Chong, 2025); O 1s at 539.9 eV in H2O gas (as given by Ozaki et al., 2016). ", "known_errors": "Our lab check was on OH, water and small molecules on oxides, half of them on TiO₂. r²SCAN missed 14 measured shifts between two lines of one element in one sample by 0.30 eV on average, or 11% of their mean size (HSE06 by 0.31 eV and PBEsol by 0.29 eV), and by 1.1 at most, and had the right sign in 14 of the 14 of 0.2 eV or more. It missed 4 distances between lines of unlike elements by 0.34 eV on average, or 0.16% (HSE06 by 0.26 eV and PBEsol by 0.53 eV), and by 0.5 at most. That met our own marks. It had no case like this one, with such a species on this sort of substrate, so these values' errors may be larger. The scale of Sb is set in a metallic crystal, and carries over to other materials less well. On such scales r²SCAN's binding energies of gases were off from measurements by -0.1 to +0.1 eV for Sn, -1.2 to -0.3 eV for Ti, -1.1 to -0.3 eV for Cr, +0.3 to +0.4 eV for Fe and +0.2 to +0.9 eV for Co (at most 0.3%), and no other element was tested. A distance between such a line and another element's has that error too, and shifts between like compounds should be surer. On the molecules by which we chose the PAW files, r²SCAN's shifts differed on average from those of all-electron PySCF, whose whole core relaxes, by 0.04 eV for Ge (1%; 5 molecules; 0.10 eV in the final-state part alone), 0.01 eV for Sb (0%; 3 molecules; 0.03 eV in the final-state part alone), 0.18 eV for Si (7%; 6 molecules; 0.11 eV in the final-state part alone), 0.09 eV for Cl (3%; 7 molecules; 0.03 eV in the final-state part alone), 0.05 eV for C (1%; 10 molecules; 0.03 eV in the final-state part alone) and 0.03 eV for O (2%; 8 molecules; 0.05 eV in the final-state part alone). In tests on a few insulators and semiconductors, a line moved by 0.03 eV on average and 0.16 at most with the holes twice as far apart, at the same coverage (21 holes, in PBEsol); by 0.03 eV on average and 0.10 at most with a thicker slab (9 holes, in PBEsol); by 0.01 eV on average and 0.08 at most with a finer k-mesh (15 holes, in PBEsol); by 0.03 eV on average and 0.13 at most with a cutoff of 600 eV and exact projectors (9 holes, in r²SCAN). Between our thin slabs of one compound, the distance of the substrate's own lines from each other varies by up to about 0.4 eV (0.7 in SrTiO₃). No shift of a surface species from a free molecule was checked against measurements, and such a one also has the error of the face's vacuum level. The lines are for this coverage, and include the field of the species in the other cells. In three PBEsol tests outside metals, a quarter of the coverage moved a line by 0.14 to 0.37 eV, or 14 to 27% of the species' change to the vacuum level. A line also depends on its structure: bonds 0.02 Å shorter moved one molecule's Hf 4f by 0.22 eV.", "substrate": {"about": "Its own lines are of a hole on one atom near the clean slab's middle, which is only 4 Å under its outermost atoms, moved by their initial-state shifts to the mean of that element's atoms there.", "binding_energy_eV": {"Si 2p3/2": {"r²SCAN": 108.64, "HSE06": 108.69, "PBEsol": 108.4}, "O 1s": {"r²SCAN": 537.97, "HSE06": 537.95, "PBEsol": 537.94}}, "electronic_permittivity_in_the_slab's_middle_in_r²SCAN": 2.2, "change_of_the_vacuum_level_from_the_clean_face's_in_r²SCAN_eV": -0.53}, "lines": [{"line": "Ge 3d5/2", "atom": "Ge1", "which_is": "Ge in C6H18Cl2GeSbSi2, bonded to 2 Cl and Sb, and to O of the surface", "atoms_like_it_with_itself": 1, "bond_lengths_ang": {"Cl": [2.18, 2.2], "Sb": [2.59], "surface O": [1.78]}, "height_over_the_clean_face's_outermost_heavy_atom_ang": 1.3, "doubt": "Its energy was slow to settle, probably as electrons drifted into a level that the hole pulls down. So every functional's value may include some or all of that transfer, and a measured line may be split, or lie higher. ", "binding_energy_eV": {"r²SCAN": 37.37, "HSE06": 37.49, "PBEsol": 37.3}, "shifts": [{"from": "free GeCl4's Ge bonded to 4 Cl", "eV": {"r²SCAN": -2.05, "HSE06": -2.03, "PBEsol": -1.96}, "initial-state_part_in_r²SCAN_eV": -0.9, "final-state_part_in_r²SCAN_eV": -1.15}], "in_r²SCAN": {"bader_charge_without_and_with_the_hole_e": [1.4, 1.48], "species'_gain_of_bader_electrons_with_the_hole": 0.17, "correction_for_the_hole's_images_already_included_eV": 2.24}}, {"line": "Sb 3d5/2", "atom": "Sb2", "which_is": "Sb in C6H18Cl2GeSbSi2, bonded to Ge and 2 Si", "atoms_like_it_with_itself": 1, "bond_lengths_ang": {"Ge": [2.59], "Si": [2.61, 2.62]}, "height_over_the_clean_face's_outermost_heavy_atom_ang": 1.4, "doubt": "Its energy was slow to settle, probably as electrons drifted into a level that the hole pulls down. So every functional's value may include some or all of that transfer, and a measured line may be split, or lie higher. ", "binding_energy_eV": {"r²SCAN": 533.9, "HSE06": 533.94, "PBEsol": 533.95}, "shifts": [{"from": "free Sb(SiMe3)3's Sb bonded to 3 Si", "eV": {"r²SCAN": 0.95, "HSE06": 0.96, "PBEsol": 0.91}, "initial-state_part_in_r²SCAN_eV": 1.55, "final-state_part_in_r²SCAN_eV": -0.6}], "in_r²SCAN": {"bader_charge_without_and_with_the_hole_e": [-0.13, -0.31], "species'_gain_of_bader_electrons_with_the_hole": 0.12, "correction_for_the_hole's_images_already_included_eV": 2.27}}, {"line": "Si 2p3/2", "atom": "Si3", "which_is": "Si in C6H18Cl2GeSbSi2, bonded to 3 C and Sb", "atoms_like_it_with_itself": 2, "bond_lengths_ang": {"C": [1.87, 1.87, 1.87], "Sb": [2.62]}, "height_over_the_clean_face's_outermost_heavy_atom_ang": 3.0, "doubt": "Its energy was slow to settle, probably as electrons drifted into a level that the hole pulls down. So every functional's value may include some or all of that transfer, and a measured line may be split, or lie higher. ", "binding_energy_eV": {"r²SCAN": 105.66, "HSE06": 105.7, "PBEsol": 105.72}, "shifts": [{"from": "the substrate's own line", "eV": {"r²SCAN": -2.98, "HSE06": -3.0, "PBEsol": -2.68}, "initial-state_part_in_r²SCAN_eV": -1.86, "final-state_part_in_r²SCAN_eV": -1.12}, {"from": "free Sb(SiMe3)3's Si bonded to 3 C and Sb", "eV": {"r²SCAN": 0.31, "HSE06": 0.32, "PBEsol": 0.32}, "initial-state_part_in_r²SCAN_eV": 0.82, "final-state_part_in_r²SCAN_eV": -0.51}], "in_r²SCAN": {"bader_charge_without_and_with_the_hole_e": [2.27, 1.22], "species'_gain_of_bader_electrons_with_the_hole": 0.09, "correction_for_the_hole's_images_already_included_eV": 2.31}}, {"line": "Cl 2p3/2", "atom": "Cl4", "which_is": "Cl in C6H18Cl2GeSbSi2, bonded to Ge", "atoms_like_it_with_itself": 2, "bond_lengths_ang": {"Ge": [2.18]}, "hydrogen_bonds": ["accepted from O, 2.56 Å from the H"], "height_over_the_clean_face's_outermost_heavy_atom_ang": 2.3, "doubt": "Its energy was slow to settle, probably as electrons drifted into a level that the hole pulls down. So every functional's value may include some or all of that transfer, and a measured line may be split, or lie higher. ", "binding_energy_eV": {"r²SCAN": 205.16, "HSE06": 205.15, "PBEsol": 205.2}, "shifts": [{"from": "free GeCl4's Cl bonded to Ge", "eV": {"r²SCAN": -1.36, "HSE06": -1.39, "PBEsol": -1.3}, "initial-state_part_in_r²SCAN_eV": -0.32, "final-state_part_in_r²SCAN_eV": -1.04}], "in_r²SCAN": {"bader_charge_without_and_with_the_hole_e": [-0.56, 0.1], "species'_gain_of_bader_electrons_with_the_hole": 0.11, "correction_for_the_hole's_images_already_included_eV": 2.26}}, {"line": "C 1s", "atom": "C5", "which_is": "C in C6H18Cl2GeSbSi2, bonded to 3 H and Si", "atoms_like_it_with_itself": 6, "bond_lengths_ang": {"H": [1.09, 1.09, 1.09], "Si": [1.87]}, "height_over_the_clean_face's_outermost_heavy_atom_ang": 3.5, "doubt": "Its energy was slow to settle, probably as electrons drifted into a level that the hole pulls down. So every functional's value may include some or all of that transfer, and a measured line may be split, or lie higher. ", "binding_energy_eV": {"r²SCAN": 289.68, "HSE06": 289.69, "PBEsol": 289.74}, "shifts": [{"from": "free Sb(SiMe3)3's C bonded to 3 H and Si", "eV": {"r²SCAN": 0.16, "HSE06": 0.16, "PBEsol": 0.17}, "initial-state_part_in_r²SCAN_eV": 0.61, "final-state_part_in_r²SCAN_eV": -0.45}], "in_r²SCAN": {"bader_charge_without_and_with_the_hole_e": [-0.72, -1.38], "species'_gain_of_bader_electrons_with_the_hole": 0.07, "range_of_the_like_atoms'_initial-state_shifts_from_this_one_eV": [-0.18, 0.04], "correction_for_the_hole's_images_already_included_eV": 2.36}}, {"line": "O 1s", "atom": "O6", "which_is": "surface O bonded to Si, and to Ge of the species", "atoms_like_it_with_itself": 1, "bond_lengths_ang": {"Si": [1.62], "species Ge": [1.78]}, "height_over_the_clean_face's_outermost_heavy_atom_ang": -0.3, "doubt": "Its energy was slow to settle, probably as electrons drifted into a level that the hole pulls down. So every functional's value may include some or all of that transfer, and a measured line may be split, or lie higher. ", "binding_energy_eV": {"r²SCAN": 537.3, "HSE06": 537.28, "PBEsol": 537.34}, "shifts": [{"from": "the substrate's own line", "eV": {"r²SCAN": -0.67, "HSE06": -0.67, "PBEsol": -0.61}, "initial-state_part_in_r²SCAN_eV": 0.17, "final-state_part_in_r²SCAN_eV": -0.84}], "in_r²SCAN": {"bader_charge_without_and_with_the_hole_e": [-1.46, -0.85], "correction_for_the_hole's_images_already_included_eV": 2.16}}], "agreement_of_the_functionals": {"shifts_whose_sign_they_agree_on": 7, "shifts_whose_sign_they_disagree_on": 0, "their_mean_span": "0.09 eV, or 7% of the shifts' mean size"}, "clean_face's_top_atoms'_binding_energies_in_r²SCAN_eV": ["O bonded to H and Si, 0.3 Å deep: 538.52", "Si bonded to 4 O, 1.4 Å deep: 108.74", "O bonded to 2 Si, 1.3 Å deep: 538.13", "Si bonded to 4 O, 1.8 Å deep: 108.64", "O bonded to 2 Si, 1.9 Å deep: 538.04", "Si bonded to 4 O, 2.3 Å deep: 108.73", "O bonded to 2 Si, 2.9 Å deep: 537.98", "Si bonded to 4 O, 2.9 Å deep: 108.63"], "structure": {"about": "In Å, with z along the outward normal. The atoms with lines are numbered, and the rest of the species and the slab's nearest atoms follow.", "cell_ang": [[12.857, 0.0, 0.0], [-2.052, 12.692, 0.0], [0.0, 0.0, 24.0]], "atoms": ["Ge1 0.00 0.00 0.00", "Sb2 -1.73 -1.93 0.11", "Si3 -0.33 -3.44 1.72", "Cl4 -0.40 1.90 1.00", "C5 -4.64 -1.97 2.18", "O6 0.36 0.63 -1.63", "Cl 2.03 -0.47 0.71", "C 1.08 -4.14 0.71", "C -1.53 -4.80 2.18", "C 0.30 -2.61 3.27", "H 1.64 -4.86 1.32", "H 0.71 -4.66 -0.17", "H 1.78 -3.37 0.38", "H -2.35 -4.43 2.80", "H -1.96 -5.27 1.29", "H -1.00 -5.57 2.75", "H 0.92 -3.32 3.82", "H 0.91 -1.73 3.05", "H -0.52 -2.31 3.92", "C -2.56 -0.08 3.34", "Si -3.35 -0.69 1.76", "C -4.10 0.71 0.79", "H -1.65 0.51 3.17", "H -3.28 0.56 3.86", "H -2.31 -0.91 4.00", "H -3.36 1.45 0.48", "H -4.61 0.34 -0.11", "H -4.84 1.23 1.40", "H -5.42 -1.51 2.79", "H -4.22 -2.80 2.76", "H -5.11 -2.38 1.28", "Si 0.24 -0.04 -3.10", "H 3.24 0.83 -0.79", "O -5.20 -2.16 -1.22", "H -6.02 -2.64 -1.07", "H 0.36 3.48 -0.87", "O 0.84 1.03 -4.15", "O -1.65 -5.49 -1.31", "O 1.08 -1.42 -3.14", "O -1.28 -0.44 -3.49", "O -0.05 -3.80 -2.66", "O -3.77 -0.52 -2.64", "H -1.44 -6.43 -1.26", "O 4.06 0.87 -1.29", "H 4.02 -1.68 -1.40", "Si -5.04 -1.51 -2.70", "H -2.26 3.88 -1.34", "O 4.24 -2.60 -1.60", "O -3.17 3.89 -1.67", "O -0.09 4.23 -1.26", "Si -1.34 -4.76 -2.74", "O 2.79 2.47 -3.04", "Si 1.61 2.45 -4.16", "H -4.14 -5.51 -1.30", "O -2.57 1.79 -3.21"]}, "run_times": ["the ground state of a slab in VASP, in PBEsol and then r²SCAN and then HSE06, with its answer to a field (141 atoms): 4,817 s on 16 vCPUs (Intel Xeon).", "a core hole of a slab in VASP, in PBEsol and then r²SCAN and then HSE06, 6 runs (141 atoms): 1,240 to 2,062 s each on 16 vCPUs (AMD EPYC, Intel Xeon)."]}